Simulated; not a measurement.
{"material": "amorphous SiO₂/largely crystalline HfO₂ with an oxide layer of 50% La and 50% Mg", "family": "dipole layers between amorphous silica and largely crystalline hafnia", "design": {"dopant": "La", "codopant": "Mg", "share": 50}, "added_cations_1e14_per_cm2": {"La": 3.63, "Mg": 3.63}, "method": "Learned potentials made this structure. NEP89 quenched the two films, and PET-MAD relaxed them, and then, with every mass set to 25 u, melted the middle of the stack at 5000 K, held it at 3200 K for 4.5 ps, cooled it to 1400 K in 9 ps and then to 100 K, and relaxed it. r²SCAN at 500 eV (PAW, Γ point, dipole correction) then relaxed it for up to 12 steps, towards 0.12 eV/Å. Atoms tagged 0 stayed where the potentials put them, and those tagged 2 moved as one body. The undoped stacks' and crystalline oxides' values were calculated beforehand in the DFT code, with the same PAW files. A threshold shift is the vacuum step of a blank, which is the same stack with a layer of HfO₂, less this stack's.", "check_against_measurements": "This method missed its check: for six elements, differences between mean shifts were 0.32 V off, where 0.25 was allowed and predicting no change gives 0.44. That supports a large change's direction, and not its size. The other quantities are unchecked.", "limits": "There is no silicon channel, gate metal or fixed charge, and the layer was put at the interface by hand. The potentials have no explicit long-range electrostatics. PET-MAD's energies favour large dipoles more than r²SCAN's do, so it probably exaggerates differences between layers. The slab's free faces can set its gap. The melt's height is fixed by an assumed volume for each oxide, which the added thickness mostly repeats.", "note": "This is one small glass. Its step scatters from glass to glass by 0.6 to 1.2 V, depending on the layer, so only the mean of many is a prediction. A state's shares are as the DFT code divides it among the atoms, and another division would give other shares.", "zero_of_the_shifts": "The blank only adds HfO₂ to HfO₂, which should shift nothing, yet its vacuum step lies 0.26 ± 0.05 V from that of the stack with no layer, for an unknown cause. So the zero of these shifts is unsure by about that much, and those from the blank were mostly more negative than the measured ones.", "threshold_shift_of_all_cells_V": {"mean": -0.512, "standard_error": 0.077, "cells": 128, "mean_from_the_stack_with_no_layer": -0.247}, "r2SCAN": {"vacuum_step_hafnia_less_silica_eV": -0.976, "slab_gap_eV": 4.072, "highest_filled_state_shares": {"O": 0.93, "Si": 0.0, "Hf": 0.06, "Mg": 0.0, "La": 0.01}, "lowest_empty_state_shares": {"O": 0.39, "Si": 0.0, "Hf": 0.61, "Mg": 0.0, "La": 0.0}, "threshold_shift_V": -0.853, "largest_force_left_eV_per_angstrom": 0.089, "dopants": {"La": {"effective_coordination_number": 6.1, "oxygen_bond_angstrom": 2.48, "share_of_its_oxygens_on_Si": 0.43, "share_of_its_oxygens_on_Hf": 0.71}, "Mg": {"effective_coordination_number": 4.67, "oxygen_bond_angstrom": 2.049, "share_of_its_oxygens_on_Si": 0.65, "share_of_its_oxygens_on_Hf": 0.35}}, "Si_O_Si_bridges": 41, "oxygens_on_one_Si": 14, "O_O_bonds": 0}, "structure_from_the_learned_potentials": {"cell_angstrom": [10.5, 10.5, 29.0], "elements": "O O Si O O Si O O O O Si Si O Si O O Si Si Si O Si O O O Si Si O O O O Si Si O O O O Si O O O O O Si O Si Si O Si O O O O Si O O O O O O O O Si O Si Si Si O O Si O O O O O Hf O O O O O O Hf Hf Hf Hf O Hf Hf O O O O O O O Hf O Hf O O O O O O Hf O Hf Hf O O Hf O Hf O O O O O Hf Hf Hf O O Hf O O O Hf O O O Hf Hf O O Hf O O O O Hf Hf O O Mg La O O La O O La Mg O O O La O O Mg Mg O", "tags": "100111001101111001110010100101000110100000010100001100010110011111110101211221212111122111112222212112211222112221221111111122221112212212112222111111111111111111", "positions_angstrom": [[8.315, 10.062, 12.703], [4.109, 6.675, 7.596], [1.584, 4.051, 8.119], [9.906, 0.566, 10.677], [7.083, 6.223, 11.163], [2.328, 5.294, 10.849], [2.352, 7.379, 5.843], [8.678, 5.124, 7.736], [1.913, 0.915, 9.876], [8.267, 3.957, 9.72], [1.629, 8.667, 6.564], [6.572, 6.887, 12.602], [0.929, 9.736, 15.931], [2.182, 8.191, 9.703], [0.809, 2.574, 11.682], [1.655, 8.47, 8.19], [7.398, 9.168, 8.652], [1.493, 8.96, 12.421], [8.4, 0.27, 11.212], [5.724, 0.428, 12.953], [3.836, 0.393, 6.421], [2.869, 3.189, 7.651], [0.634, 8.094, 13.477], [0.127, 3.354, 7.955], [4.126, 5.052, 13.298], [7.943, 5.652, 6.372], [7.91, 9.407, 5.552], [1.107, 8.553, 10.858], [6.96, 10.434, 7.732], [3.033, 8.712, 12.838], [5.672, 6.67, 8.016], [6.789, 10.482, 6.112], [5.194, 10.15, 5.871], [3.446, 9.231, 9.867], [7.021, 9.909, 15.049], [5.534, 3.272, 6.778], [0.876, 1.039, 11.148], [0.074, 8.82, 6.076], [6.182, 8.06, 8.712], [6.534, 6.389, 6.685], [7.602, 4.289, 5.5], [2.514, 9.981, 6.169], [3.943, 3.288, 6.422], [6.2, 8.522, 12.58], [9.007, 8.393, 6.278], [6.087, 3.911, 15.03], [3.984, 0.674, 8.027], [2.973, 6.073, 6.59], [8.116, 2.613, 7.403], [3.692, 1.853, 5.667], [1.055, 5.319, 11.864], [1.886, 4.268, 9.691], [9.042, 3.619, 8.251], [3.614, 4.779, 5.768], [7.008, 1.477, 5.467], [6.197, 3.806, 11.227], [8.846, 6.849, 5.726], [2.675, 6.693, 10.1], [3.96, 4.13, 17.765], [8.65, 8.45, 7.877], [5.913, 5.393, 8.984], [3.433, 0.376, 9.538], [7.72, 6.729, 13.688], [0.345, 3.924, 12.43], [6.837, 9.859, 13.439], [6.878, 4.853, 10.219], [1.304, 0.104, 12.405], [9.328, 4.381, 12.357], [7.038, 2.917, 6.237], [7.733, 9.73, 10.124], [1.665, 5.462, 7.341], [4.427, 0.838, 10.686], [0.587, 5.926, 23.527], [6.447, 4.414, 18.516], [2.695, 4.281, 19.355], [8.227, 7.668, 21.518], [5.506, 0.672, 21.713], [3.008, 2.465, 15.406], [8.271, 2.416, 23.472], [3.795, 9.454, 19.76], [0.581, 2.427, 23.532], [5.279, 5.81, 17.65], [2.99, 7.548, 19.342], [1.765, 3.976, 15.674], [2.425, 0.762, 16.221], [0.58, 9.429, 23.533], [6.979, 4.167, 23.099], [8.169, 7.768, 19.291], [9.501, 9.432, 19.801], [3.983, 1.044, 17.72], [0.63, 3.925, 14.028], [6.643, 7.207, 18.095], [8.227, 4.165, 21.514], [8.271, 9.413, 23.478], [5.506, 4.172, 21.709], [1.729, 7.678, 23.104], [0.256, 0.674, 21.716], [2.953, 0.858, 19.469], [2.977, 7.684, 21.517], [4.209, 2.456, 19.877], [9.382, 7.78, 17.668], [8.227, 0.664, 21.52], [5.506, 7.675, 21.711], [1.228, 4.172, 17.736], [5.48, 2.546, 18.177], [0.254, 7.677, 21.717], [4.391, 2.423, 21.999], [6.977, 7.668, 23.102], [6.749, 0.903, 17.642], [6.899, 2.305, 19.683], [1.727, 0.677, 23.107], [8.276, 5.912, 23.473], [9.642, 2.422, 22.001], [7.523, 3.504, 14.344], [5.83, 2.42, 23.527], [3.022, 9.429, 23.477], [3.669, 9.752, 15.758], [3.025, 5.372, 14.454], [8.172, 3.979, 19.381], [0.055, 9.423, 17.701], [0.202, 2.389, 18.161], [9.463, 2.361, 19.905], [5.862, 5.329, 15.794], [7.997, 0.601, 19.372], [2.978, 4.175, 21.514], [3.027, 5.927, 23.468], [3.025, 2.43, 23.475], [9.644, 5.921, 22.0], [3.95, 7.367, 17.474], [9.338, 0.654, 17.765], [5.997, 2.752, 16.169], [9.64, 9.424, 22.004], [6.976, 0.667, 23.104], [6.929, 9.43, 19.339], [5.834, 5.921, 23.523], [4.394, 5.924, 21.995], [9.074, 5.859, 19.696], [0.256, 4.172, 21.715], [1.659, 5.985, 19.503], [1.675, 2.516, 19.633], [1.732, 4.175, 23.102], [4.39, 9.424, 22.002], [5.829, 9.42, 23.53], [2.977, 0.681, 21.52], [4.5, 9.659, 11.973], [2.429, 7.823, 15.287], [5.124, 6.306, 13.055], [0.632, 2.155, 16.192], [8.154, 1.642, 15.864], [4.242, 5.917, 19.782], [1.452, 0.504, 18.16], [9.832, 6.242, 14.028], [5.684, 1.919, 11.592], [5.021, 3.774, 13.781], [7.638, 1.654, 11.4], [0.802, 6.071, 15.932], [5.572, 9.419, 17.17], [1.489, 8.156, 18.184], [8.98, 3.419, 17.623], [0.363, 6.221, 17.94], [7.782, 3.357, 12.375], [3.51, 4.74, 11.804]]}, "structure_after_r2SCAN": {"cell_angstrom": [10.5, 10.5, 29.0], "elements": "O O Si O O Si O O O O Si Si O Si O O Si Si Si O Si O O O Si Si O O O O Si Si O O O O Si O O O O O Si O Si Si O Si O O O O Si O O O O O O O O Si O Si Si Si O O Si O O O O O Hf O O O O O O Hf Hf Hf Hf O Hf Hf O O O O O O O Hf O Hf O O O O O O Hf O Hf Hf O O Hf O Hf O O O O O Hf Hf Hf O O Hf O O O Hf O O O Hf Hf O O Hf O O O O Hf Hf O O Mg La O O La O O La Mg O O O La O O Mg Mg O", "tags": "100111001101111001110010100101000110100000010100001100010110011111110101211221212111122111112222212112211222112221221111111122221112212212112222111111111111111111", "positions_angstrom": [[8.484, 10.033, 12.594], [4.109, 6.675, 7.596], [1.584, 4.051, 8.119], [9.991, 0.501, 10.547], [7.276, 6.214, 11.028], [2.534, 5.23, 10.78], [2.352, 7.379, 5.843], [8.678, 5.124, 7.736], [2.008, 0.833, 9.88], [8.36, 3.943, 9.73], [1.629, 8.667, 6.564], [6.786, 6.778, 12.494], [1.472, 9.307, 15.497], [2.267, 8.15, 9.665], [0.878, 2.475, 11.596], [1.655, 8.47, 8.19], [7.398, 9.168, 8.652], [1.531, 8.815, 12.355], [8.496, 0.209, 11.096], [5.891, 0.271, 12.922], [3.836, 0.393, 6.421], [2.869, 3.189, 7.651], [0.738, 7.83, 13.344], [0.127, 3.354, 7.955], [4.496, 4.702, 12.976], [7.943, 5.652, 6.372], [7.91, 9.407, 5.552], [1.154, 8.482, 10.779], [6.96, 10.434, 7.732], [3.109, 8.604, 12.662], [5.672, 6.67, 8.016], [6.789, 10.482, 6.112], [5.194, 10.15, 5.871], [3.541, 9.182, 9.813], [7.366, 9.578, 14.857], [5.534, 3.272, 6.778], [0.944, 0.928, 11.112], [0.074, 8.82, 6.076], [6.182, 8.06, 8.712], [6.534, 6.389, 6.685], [7.602, 4.289, 5.5], [2.514, 9.981, 6.169], [3.943, 3.288, 6.422], [6.339, 8.383, 12.458], [9.007, 8.393, 6.278], [6.502, 3.438, 14.592], [3.984, 0.674, 8.027], [2.973, 6.073, 6.59], [8.116, 2.613, 7.403], [3.692, 1.853, 5.667], [1.457, 5.2, 11.981], [1.859, 4.272, 9.68], [9.042, 3.619, 8.251], [3.614, 4.779, 5.768], [7.008, 1.477, 5.467], [6.342, 3.78, 11.129], [8.846, 6.849, 5.726], [2.808, 6.66, 10.06], [4.485, 3.664, 17.292], [8.65, 8.45, 7.877], [5.913, 5.393, 8.984], [3.532, 0.335, 9.555], [7.918, 6.672, 13.588], [0.553, 3.868, 12.351], [7.018, 9.687, 13.295], [6.94, 4.864, 10.147], [1.282, -0.036, 12.384], [9.6, 4.475, 12.179], [7.038, 2.917, 6.237], [7.776, 9.628, 10.121], [1.665, 5.462, 7.341], [4.532, 0.796, 10.701], [1.201, 5.451, 23.018], [7.011, 3.959, 18.0], [3.248, 3.791, 18.893], [8.842, 7.192, 21.01], [6.121, 0.197, 21.205], [3.412, 2.045, 14.87], [8.886, 1.94, 22.964], [4.397, 8.983, 19.221], [1.196, 1.951, 23.024], [5.793, 5.356, 17.209], [3.539, 7.082, 18.863], [2.174, 3.557, 15.309], [2.958, 0.327, 15.721], [1.194, 8.954, 23.025], [7.594, 3.691, 22.591], [8.707, 7.319, 18.788], [10.076, 8.955, 19.293], [4.498, 0.636, 17.218], [0.723, 3.662, 13.942], [7.166, 6.748, 17.634], [8.842, 3.689, 21.006], [8.886, 8.937, 22.97], [6.121, 3.696, 21.201], [2.344, 7.202, 22.596], [0.871, 0.199, 21.208], [3.51, 0.383, 18.97], [3.592, 7.208, 21.009], [4.778, 1.977, 19.392], [9.853, 7.364, 17.106], [8.842, 0.188, 21.012], [6.121, 7.2, 21.203], [1.728, 3.685, 17.351], [6.034, 2.103, 17.724], [0.869, 7.201, 21.209], [5.006, 1.947, 21.491], [7.592, 7.192, 22.594], [7.28, 0.486, 17.241], [7.465, 1.886, 19.25], [2.342, 0.201, 22.599], [8.891, 5.436, 22.965], [10.257, 1.946, 21.493], [7.916, 3.094, 13.869], [6.445, 1.945, 23.018], [3.637, 8.953, 22.969], [4.188, 9.294, 15.328], [3.4, 4.89, 14.148], [8.724, 3.522, 18.878], [0.579, 8.977, 17.241], [0.757, 1.88, 17.722], [10.022, 1.896, 19.409], [6.315, 4.855, 15.34], [8.539, 0.16, 18.896], [3.592, 3.7, 21.005], [3.642, 5.452, 22.96], [3.639, 1.955, 22.967], [10.259, 5.446, 21.492], [4.446, 6.897, 16.991], [9.863, 0.187, 17.283], [6.456, 2.264, 15.699], [10.255, 8.948, 21.496], [7.59, 0.192, 22.596], [7.496, 8.971, 18.915], [6.448, 5.445, 23.015], [5.009, 5.448, 21.487], [9.691, 5.409, 19.147], [0.871, 3.696, 21.207], [2.242, 5.504, 19.093], [2.245, 2.022, 19.184], [2.346, 3.699, 22.594], [5.004, 8.949, 21.494], [6.444, 8.945, 23.022], [3.592, 0.206, 21.012], [4.627, 9.583, 11.91], [2.906, 7.367, 14.909], [5.378, 6.065, 12.919], [1.12, 1.677, 15.759], [8.692, 1.262, 15.406], [4.828, 5.45, 19.279], [1.98, 0.031, 17.713], [9.984, 6.053, 14.147], [5.766, 1.913, 11.725], [5.359, 3.352, 13.379], [7.686, 1.561, 11.194], [1.319, 5.697, 15.681], [6.031, 8.994, 16.814], [1.974, 7.705, 17.821], [9.496, 2.93, 17.124], [0.873, 5.786, 17.642], [8.164, 3.286, 11.886], [3.834, 4.562, 11.479]]}, "run_times": ["melt and quench of 2 cells with the learned potential PET-MAD, 64 runs (162 atoms): 2,331 to 4,431 s each on 4 vCPUs (AMD EPYC, Intel Xeon).", "r²SCAN relaxation, 128 runs (162 atoms): 132 to 919 s each on 16 vCPUs (AMD EPYC, Intel Xeon).", "HSE06 single point, 4 runs (162 atoms): 407 to 680 s each on 16 vCPUs (AMD EPYC, Intel Xeon)."]}